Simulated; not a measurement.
{"formula": "La2Pt4Zn3Al", "space_group": "P-4m2", "property": "orbital make-up of the electronic states", "method": {"name": "r²SCAN, with Löwdin's projections of the states", "program": "our DFT code", "known_error": "In our tests on 61 crystals, our DFT code and VASP agreed within 0.05 eV on a centre and 1 point on a share nine times in ten, but another choice of orbitals often changes a share by 10 to 60% of itself, and typically moves a centre by 0.1 eV, or by 0.3 for an early metal's d and 0.7 for a metal's p."}, "notes": ["Our DFT code projects the states on free atoms' orbitals, made orthogonal by Löwdin's method, and our own script averages over energy, so counts and shares are approximate.", "A shell's centre is the mean energy of the middle 80% of its filled states, over all its element's atoms, and its marks are the means around their 10% and 90% points. Its count includes its share of the bonds, so a formally empty shell has one too.", "In our tests against measurement (in arXiv:1505.05245 and arXiv:2007.11150), r²SCAN put the d states of Zn and Cd 1.6 to 3.2 eV too high.", "Energies are from the Fermi level, and states are counted down to −12 eV, or −17 for La 5d, Zn 3d and Al 3p. A shell may have gaps between its marks, so its centre is a mean and needn't be a level. Weight in a distant band can pull a mark far out, and the centre too.", "Densities of states are of both spins, and are converged to about 5%, except beside narrow peaks and in dips. Those at the Fermi level are averaged over about 0.1 eV, so beside a steep edge they take in its tail.", "The rest of the states lies in shells that aren't named, such as most elements' outer s, or in no orbital, as between the atoms. Most metals' empty p shells aren't projected on, so their neighbours' counts and shares take in part of that weight.", "The d shell of La is wide enough to take in part of the neighbours' states, so its weight in the filled states and at the Fermi level can be too high.", "The f shell of La is empty in the free atom, so its count is mixed in from other states, and its weight in the filled states and at the Fermi level depends much on the projection.", "These states are calculated without spin–orbit coupling, which would split Pt 5d."], "values": {"filled_shells": {"La 5d": {"electrons_per_atom": 2.2, "centre_eV": -2.94, "lower_mark_eV": -6.5, "upper_mark_eV": -0.3}, "La 4f": {"electrons_per_atom": 0.2, "centre_eV": -2.24, "lower_mark_eV": -5.1, "upper_mark_eV": -0.2}, "Pt 5d": {"electrons_per_atom": 9.2, "centre_eV": -3.52, "lower_mark_eV": -5.4, "upper_mark_eV": -2.2}, "Zn 3d": {"electrons_per_atom": 9.9, "centre_eV": -7.42, "lower_mark_eV": -7.6, "upper_mark_eV": -6.6}, "Al 3p": {"electrons_per_atom": 2.3, "centre_eV": -3.46, "lower_mark_eV": -6.8, "upper_mark_eV": -0.4}}, "states_at_the_fermi_level_per_eV_per_atom": 0.46, "mean_states_per_eV_per_atom_in_ranges_from_the_fermi_level": {"−1.5 to 0 eV": 0.36, "−0.3 to 0 eV": 0.43, "0 to 0.3 eV": 0.56, "0 to 1.5 eV": 0.6}, "shares_at_the_fermi_level_percent": {"La 5d": 35, "Pt 5d": 15, "Al 3p": 14, "La 4f": 4, "Zn 3d": 1, "the rest": 30}, "states_at_the_fermi_level_per_eV_per_atom_of_its_element": {"La 5d": 0.81, "La 4f": 0.1, "Pt 5d": 0.18, "Zn 3d": 0.011, "Al 3p": 0.65}}, "structure": {"cell": {"a": 4.25, "c": 10.65}, "sites": [["La", "2g", 0, 0.5, 0.2422], ["Pt", "1a", 0, 0, 0], ["Pt", "1b", 0.5, 0.5, 0], ["Pt", "2g", 0, 0.5, 0.6322], ["Zn", "1c", 0.5, 0.5, 0.5], ["Zn", "2g", 0, 0.5, 0.8698], ["Al", "1d", 0, 0, 0.5]], "relaxed_in": "r²SCAN", "starting_structure": "a calculated one from the Alexandria database"}, "ground_state": {"method": "r²SCAN", "program": "our DFT code", "energy_above_hull_meV_per_atom": 30, "magnetic_order": "none"}, "notes_on_the_results": {"notes": ["Within 1.5 eV of the Fermi level the density of states, per eV and atom and averaged over about 0.1 eV, is highest (0.79) at +0.45 eV. Within 1.5 eV of the Fermi level it is lowest (0.23) at −1.10 eV."]}, "run_times": {"this_property": ["Our DFT code, r²SCAN single point with density of states (10 atoms, 324 k-points, 1,792-point k-mesh for the density of states): 42 s on 16 vCPUs (AMD EPYC)."]}}